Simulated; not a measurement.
{"formula": "PrMg2", "space_group": "Fd-3m", "property": "optical response and colour of a metal", "method": {"name": "r²SCAN", "program": "our DFT code", "known_error": "In our tests on 21 metals, its reflectance near 633 nm missed the measured one by 4 percentage points in the median, but by 19 to 28 in copper, TiN and AuAl₂, and in an earlier test by 38 in VN."}, "notes": ["The spectrum is that of independent particles, without local fields or spin–orbit coupling. The free electrons' damping isn't calculated, but taken as 0.1 eV. The transitions between bands are smeared by 0.1 eV, and their lifetimes, which would smooth peaks and dips, are left out.", "A reflectance is a flat surface's at normal incidence, and the colour is that of its mirror reflection in daylight. They and ε are means over polarisations. The film is free-standing and has that mean ε, and the sunlight is AM1.5G. The sphere is far smaller than the wavelength, and a value for a range is a mean over photon energy. The dip is the lowest clear local minimum from 390 to 750 nm, and its place is only rough.", "The 4f electrons of Pr are held in the core, so every transition from or to them is missing.", "The lowest plasmon is taken as the first energy at which ε₁ rises through zero with an ε₂ under 2, or under 5 if that zero is sharp. The strongest peak of energy loss can lie far higher. Over 8 eV ε₁ often grazes zero, so the plasmon can be many eV wide, and another zero could have counted. Its energy hasn't been tested against measurement.", "The remaining notes are on the crystal's structure and ground state.", "Pr is calculated as trivalent, with its 4f electrons held in the core, so their moment and levels are left out. Its PAW file is pslibrary's, regenerated with an added f projector that was set by agreement with VASP."], "caution": "The crystal's structure or ground state is in some doubt; see the notes after the results.", "values": {"unscreened_plasma_energy_of_free_electrons_eV": 3.47, "lowest_plasmon_eV": 10.93, "interband_onset_eV": null, "reflectance_percent": {"450 nm": 55, "550 nm": 52, "633 nm": 56, "650 nm": 59}, "permittivity_at_633_nm": {"ε1": -5.3, "ε2": 12}, "dip_in_reflectance": {"wavelength_nm": 570, "reflectance_percent": 50}, "interband_ε2": {"0.5 eV": 94, "0.75 eV": 56, "1 eV": 44, "1.25 eV": 31, "1.5 eV": 19, "2 eV": 12, "3 eV": 11, "5 eV": 4.5}, "plasmonic_quality_−ε1/ε2_at_633_nm": 0.44, "colour_CIELAB": {"L*": 78, "a*": 0, "b*": -2, "C*": 2}, "sunlight_absorbed_by_an_opaque_piece_percent": 36, "daylight_through_a_10_nm_film_percent": 30, "absorption_of_a_small_sphere_in_water_um2_per_um3": {"400 to 700 nm": 21, "700 to 1350 nm": 5.1}, "mean_interband_ε2_from_800_to_2500_nm": 46}, "structure": {"origin_choice": 2, "cell": {"a": 8.719}, "sites": [["Pr", "8a", 0.125, 0.125, 0.125], ["Mg", "16d", 0.5, 0.5, 0.5]], "relaxed_in": "r²SCAN", "starting_structure": "a measured one from the Crystallography Open Database"}, "ground_state": {"method": "r²SCAN", "program": "our DFT code", "energy_above_hull_meV_per_atom": 7, "magnetic_order_without_4f_moments": "none"}, "notes_on_the_results": {"notes": ["With the transitions between bands, the lowest plasmon lies at 10.93 eV, where the mean ε₁ rises through zero and ε₂, with the free electrons' part, is 0.19.", "Up to 8 eV, the mean ε₂ of the transitions between bands has local peaks of 16 at 2.4 eV and 9.7 at 4.6 eV. It is already over 1 at 0.3 eV, the lowest energy that is looked at, so no onset is given. A clear window, in which it stays under 1 just above the plasmon, is looked for only where the plasmon lies under 5 eV.", "Between 0.5 and 5 eV, a small sphere of it in water absorbs with its most prominent peak at 3.84 eV, where its cross-section for each volume is 74 μm² per μm³ and ε is −3.1 + 5.5i. The sphere's plasmon needs ε₁ near −3.5 and a small ε₂.", "The remaining notes are on the crystal's structure and ground state.", "Only estimates put some other structures of this formula higher, so one may still be lower. They rest partly on a stored DFT result in VASP's r²SCAN, shifted by a fit to the scale of our DFT code's r²SCAN, and partly on a structure that a learned potential relaxed, and DFT didn't."]}, "run_times": {"this_property": ["Our DFT code, r²SCAN single point with independent-particle optics (6 atoms, 7×7×7 k-mesh, 56 empty bands): 95 s on 4 vCPUs (AMD EPYC)."]}}